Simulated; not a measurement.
{"material": "amorphous Ge₂₉Sb₂₇Te₂₄Se₂₀", "family": "selector and phase-change alloys", "design": {"base": "Ge", "second": "Te", "second_percent": 24, "third": "Sb", "third_percent": 27, "fourth": "Se", "fourth_percent": 20}, "nominal_atomic_percent": {"Ge": 29.0, "Sb": 27.0, "Se": 20.0, "Te": 24.0}, "method": "One cell of this glass, which learned potentials quenched from the melt and DFT then relaxed. One cell's values scatter about the glass's. The melts were cooled under a load, which was chosen to bring six trial glasses near their measured densities. So fast a quench leaves more disorder than a real glass has, and the composition may really crystallise or unmix. VASP then calculated the cells in r²SCAN+rVV10 at one k-point, without spin. A cell counts as relaxed if no force is over 0.15 eV/Å. A learned potential proposes how the ions follow a strain or a field, and directions in which it slides are pinned. That can leave one cell's modulus a fifth too high. The moduli are Voigt's averages, an upper bound. Neighbours are counted within 0.4 Å of the sum of their covalent radii but not across four-membered rings, and their means are over the atoms. The mean bond length averages each kind of bond's median. The formation energy is from the elements' crystals and molecules, whose runs had their own cutoff and k-meshes, with no correction. The electrons' responses are plain r²SCAN's. The spectrum is of independent electrons on a finer mesh, with the empty bands raised by HSE06's shift. Tauc's line is fitted where α is 100,000 to 400,000 per cm. The index is at 1550 nm, from that spectrum alone. The index leaves out the defects' absorption, below the Tauc gap or under 0.25 eV in r²SCAN. A nearly gapless cell's index can be a fifth from the others'.", "check_against_measurements": {"summary": "Against measurements on chalcogenide films and glasses, this method's mean error, and its root-mean-square error in a change, were: density 3% low and 4% (32 cases, and 1 with no value); Young's modulus 14% low and 20% (32 cases); index 7% high and 11% (18 cases); dielectric constant κ 4% high and 24% (8 cases, and 2 with no value); Tauc gap 22% low and 29% (27 cases). Over amorphous materials of all sorts, they were 1% high and 2% for 50 bond lengths, and 1% high and 13% for 53 coordination numbers. Between like materials the Tauc gap did no better than predicting no change. There were too few cases to judge dielectric constant κ. No formation energy or thermal conductivity was compared.", "properties": {"density": {"bar": "met", "least_change_taken_as_resolved": "10%"}, "Young's modulus": {"bar": "missed, with an error in a change of 20%, against a bar of 13% and 44% for predicting no change", "least_change_taken_as_resolved": "22%"}, "refractive index": {"bar": "missed, with an error in a change of 11%, against a bar of 3.5% and 22% for predicting no change", "least_change_taken_as_resolved": "13%"}, "mean bond length": {"bar": "missed, with an error in a change of 2.7% among films, against a bar of 2% and 22% for predicting no change", "least_change_taken_as_resolved": "4%"}, "mean coordination number": {"bar": "missed, with an error in a change of 13% (15% among films), against a bar of 10% and 69% for predicting no change", "least_change_taken_as_resolved": "17%"}}, "failed": {"Tauc gap, between like materials": "an error in a change of 29%, against a bar of 9% and 24% for predicting no change"}}, "atoms_in_the_cell": {"Ge": 30, "Sb": 28, "Se": 21, "Te": 25}, "density_g_per_cm3": 5.39, "youngs_modulus_gpa": 27.746, "mean_coordination": 2.923, "mean_bond_length_angstrom": 2.651, "formation_energy_ev_per_atom": -0.011, "bulk_modulus_gpa": 20.323, "shear_modulus_gpa": 10.902, "failures": [], "structure_from_the_learned_potential": {"cubic_cell_side_angstrom": 14.672, "positions_angstrom": {"Ge": [[1.524, 9.756, 7.272], [0.473, 4.322, 0.018], [7.936, 11.589, 12.836], [2.613, 4.039, 3.564], [2.355, 5.269, 1.354], [8.832, 7.247, 7.68], [4.438, 1.698, 1.267], [9.086, 11.817, 5.188], [14.338, 8.409, 9.931], [1.265, 2.329, 13.372], [8.004, 2.836, 2.896], [11.092, 8.141, 7.57], [2.953, 7.717, 9.587], [3.601, 1.563, 13.589], [9.686, 4.878, 10.492], [7.78, 0.838, 4.347], [3.874, 0.279, 4.885], [12.662, 5.149, 7.653], [1.898, 7.7, 1.279], [11.184, 10.21, 13.596], [9.922, 12.332, 7.522], [11.624, 10.546, 7.456], [8.327, 4.76, 7.151], [4.944, 2.09, 6.203], [6.307, 6.64, 9.873], [5.877, 14.029, 3.805], [2.4, 9.26, 3.179], [5.319, 6.676, 2.83], [10.792, 13.17, 11.327], [7.714, 6.997, 3.741]], "Sb": [[13.27, 4.156, 10.964], [8.224, 8.789, 14.65], [7.372, 2.979, 13.651], [3.021, 6.345, 12.006], [2.32, 14.481, 8.861], [8.026, 11.691, 9.296], [13.27, 4.78, 3.452], [12.992, 8.632, 3.298], [10.812, 5.073, 0.029], [11.28, 0.04, 7.688], [4.971, 3.143, 11.95], [14.218, 0.297, 13.359], [4.707, 13.4, 10.08], [0.981, 13.242, 11.543], [6.08, 11.376, 3.998], [5.829, 1.378, 9.852], [14.203, 0.963, 4.782], [14.303, 6.141, 12.743], [4.835, 10.463, 14.423], [2.51, 13.06, 6.269], [11.739, 2.829, 13.067], [0.139, 10.97, 0.491], [0.745, 13.774, 1.018], [8.869, 14.139, 0.695], [8.617, 14.336, 10.339], [6.012, 3.873, 1.402], [4.753, 11.17, 6.587], [2.384, 1.439, 2.966]], "Se": [[10.458, 3.935, 8.14], [12.024, 6.807, 5.842], [1.063, 7.326, 8.061], [7.297, 4.466, 9.658], [13.673, 3.131, 1.462], [5.951, 10.395, 12.057], [5.719, 8.067, 0.661], [5.667, 14.311, 1.427], [14.241, 7.338, 1.307], [13.625, 14.026, 6.729], [0.808, 4.884, 4.862], [3.949, 4.894, 14.37], [4.667, 6.766, 8.195], [9.748, 2.56, 11.448], [6.171, 13.096, 7.661], [3.831, 2.302, 8.308], [8.051, 8.217, 9.734], [12.191, 7.145, 9.438], [7.459, 11.305, 0.66], [0.364, 9.926, 4.281], [5.553, 6.923, 12.067]], "Te": [[7.62, 8.59, 5.852], [10.654, 10.623, 10.701], [9.237, 4.813, 4.187], [11.688, 11.001, 4.912], [3.473, 13.637, 12.93], [13.15, 14.195, 2.613], [4.01, 8.149, 4.825], [9.937, 14.145, 4.081], [13.993, 10.828, 8.587], [8.371, 5.633, 13.413], [12.7, 14.514, 10.195], [13.693, 10.841, 12.578], [7.496, 1.671, 6.774], [2.845, 10.344, 9.681], [9.958, 2.108, 1.278], [11.733, 7.27, 13.103], [12.212, 10.763, 1.549], [12.075, 2.79, 5.096], [4.679, 4.504, 5.148], [11.18, 13.189, 13.953], [7.236, 14.325, 12.871], [1.196, 3.063, 10.882], [3.423, 11.59, 2.627], [2.377, 8.781, 13.534], [9.552, 8.261, 2.322]]}}, "structure_relaxed_by_dft": {"cubic_cell_side_angstrom": 14.759, "positions_angstrom": {"Ge": [[1.616, 9.634, 7.19], [0.467, 4.315, 0.027], [7.923, 11.568, 12.965], [2.592, 4.025, 3.56], [2.366, 5.278, 1.359], [8.866, 7.289, 7.723], [4.491, 1.707, 1.313], [8.89, 12.195, 5.399], [14.409, 8.525, 9.869], [1.279, 2.371, 13.385], [8.102, 2.825, 2.825], [11.11, 8.226, 7.575], [2.895, 7.64, 9.629], [3.619, 1.633, 13.725], [9.775, 4.941, 10.519], [7.856, 0.877, 4.328], [3.945, 0.297, 5.044], [12.682, 5.276, 7.727], [1.874, 7.733, 1.368], [11.3, 10.416, 13.773], [9.987, 12.412, 7.681], [11.64, 10.584, 7.243], [8.304, 4.822, 7.247], [5.054, 2.174, 6.276], [6.287, 6.733, 9.912], [5.935, 14.14, 3.881], [2.373, 9.397, 3.19], [5.304, 6.64, 2.845], [10.99, 13.358, 11.371], [7.719, 6.917, 3.706]], "Sb": [[13.371, 4.278, 11.027], [8.132, 8.825, 14.678], [7.413, 2.971, 13.736], [3.015, 6.309, 12.084], [2.311, 14.525, 9.065], [8.118, 11.859, 9.513], [13.3, 4.747, 3.469], [13.092, 8.685, 3.224], [10.856, 5.119, 14.732], [11.326, 0.079, 7.725], [5.036, 3.183, 12.05], [14.42, 0.264, 13.223], [4.768, 13.572, 10.215], [1.272, 13.192, 11.626], [6.391, 11.541, 4.222], [5.875, 1.481, 9.889], [14.336, 1.031, 4.944], [14.443, 6.192, 12.84], [4.813, 10.498, 14.584], [2.623, 13.072, 6.409], [11.859, 2.867, 13.078], [0.271, 11.123, 0.331], [0.89, 13.932, 0.882], [9.026, 14.218, 0.708], [8.768, 14.538, 10.493], [6.067, 3.884, 1.407], [4.914, 11.263, 6.731], [2.474, 1.379, 3.064]], "Se": [[10.498, 3.991, 8.173], [12.04, 6.864, 5.842], [1.024, 7.269, 8.059], [7.353, 4.58, 9.748], [13.76, 3.088, 1.49], [5.841, 10.6, 12.144], [5.709, 8.054, 0.633], [5.693, 14.376, 1.478], [14.283, 7.261, 1.417], [13.439, 13.919, 6.522], [0.786, 4.908, 4.838], [3.95, 4.887, 14.457], [4.633, 6.69, 8.246], [9.83, 2.614, 11.501], [6.21, 13.263, 7.883], [4.021, 2.567, 8.391], [7.965, 8.37, 9.688], [12.208, 7.258, 9.482], [7.389, 11.292, 0.728], [0.328, 9.799, 4.429], [5.497, 7.128, 12.075]], "Te": [[7.406, 8.387, 5.864], [10.843, 10.842, 10.71], [9.272, 4.772, 4.193], [10.768, 10.45, 4.749], [3.565, 13.777, 13.209], [13.654, 13.974, 2.899], [4.067, 8.289, 4.796], [10.014, 14.222, 4.103], [14.077, 10.842, 8.34], [8.4, 5.646, 13.465], [12.853, 14.717, 10.178], [13.682, 10.907, 12.595], [7.612, 1.716, 6.771], [2.809, 10.267, 9.656], [10.117, 2.028, 1.267], [11.883, 7.329, 13.246], [12.509, 10.971, 1.615], [12.131, 2.777, 5.145], [4.664, 4.576, 5.114], [11.373, 13.379, 14.012], [7.393, 14.363, 13.001], [1.207, 3.153, 10.88], [3.338, 11.704, 2.572], [2.368, 8.723, 13.669], [9.539, 8.155, 2.186]]}}, "run_times": ["melt and quench on a learned NEP in LAMMPS, and an anneal on PET-MAD-S 1.6, 6 runs (96 to 104 atoms): 970 to 1,505 s each on 4 vCPUs (AMD EPYC).", "r²SCAN+rVV10 relaxation in VASP, 6 runs (96 to 104 atoms): 320 to 1,827 s each on 16 vCPUs (AMD EPYC).", "r²SCAN response to a field in VASP, with no result: 58 s on 16 vCPUs (Intel Xeon).", "r²SCAN+rVV10 elastic constants in VASP, 6 runs (96 to 104 atoms): 462 to 2,190 s each on 16 vCPUs (AMD EPYC, Intel Xeon).", "HSE06 levels in VASP, 4 runs (96 to 104 atoms): 204 to 299 s each on 16 vCPUs (AMD EPYC, Intel Xeon).", "r²SCAN optical spectrum in VASP, 4 runs (96 to 104 atoms): 489 to 876 s each on 16 vCPUs (AMD EPYC, Intel Xeon).", "r²SCAN response to a field in VASP, 3 runs (96 to 104 atoms): 3,728 to 4,540 s each on 16 vCPUs (AMD EPYC).", "r²SCAN+rVV10 force constants in VASP, 3 runs (96 to 104 atoms): 395 to 697 s each on 16 vCPUs (AMD EPYC)."]}